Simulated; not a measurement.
{"formula": "MnO2", "space_group": "R-3m", "property": "Bader charges", "method": {"name": "r²SCAN+U+rVV10 (U = 1.7 eV on Mn), with Bader's analysis of the density", "program": "our DFT code", "known_error": "In our tests on over 100 crystals, our DFT code's and VASP's mean charges of an element differed by 0.01 e in the median, and by about 0.3 e at most, in perchlorates, where our DFT code's match a calculation with all the electrons."}, "notes": ["A Bader charge is not an oxidation state: in a salt it's usually smaller, and in an alloy it also counts how the atoms share the space.", "Our own script averages the atoms' charges, and gives any maximum of the density on a bond between two like atoms of a non-metal or metalloid to those atoms.", "The remaining notes are on the crystal's structure and ground state.", "In our tests on oxides, the gap in r²SCAN with a U missed measured ones by 0.5 eV on average, and was about as often too wide as too narrow.", "r²SCAN+U+rVV10 can choose the wrong magnetic order, or give one to a crystal that really has none."], "caution": "The crystal's structure or ground state is in some doubt; see the notes after the results.", "values": {"mean_charges_e": {"Mn": 2.0, "O": -1.0}, "mean_basin_volumes_Å3": {"Mn": 6.8, "O": 12.3}}, "structure": {"cell": {"a": 2.865, "c": 13.233}, "sites": [["Mn", "3a", 0, 0, 0], ["O", "6c", 0, 0, 0.2619]], "relaxed_in": "r²SCAN+U+rVV10 (U = 1.7 eV on Mn)", "starting_structure": "a calculated one from the Open Quantum Materials Database"}, "ground_state": {"method": "r²SCAN+U+rVV10", "program": "our DFT code", "energy_above_hull_meV_per_atom": 71, "magnetic_order": "ferromagnetic", "kind_of_order_is_decided_in_this_method": false}, "notes_on_the_results": {"notes": ["The remaining notes are on the crystal's structure and ground state.", "The crystal's relaxation began in space group C2/m with 3 atoms in the primitive cell, and ended within 0.03 Å of the higher symmetry of space group R-3m.", "The crystal lies 71 meV per atom above another structure of this formula, a measured one (COD 1514234) in space group P4_2/mnm.", "The magnetic order is undecided, since the lowest states are too close to rank with confidence.", "The gap depends on the order: in r²SCAN+U+rVV10 and on the same k-points, another state, with opposed spins and no net moment, has a gap that is 0.24 eV wider."]}, "run_times": {"this_property": ["Our DFT code, r²SCAN+U+rVV10 single point with Bader charges (3 atoms, 1,350 k-points, spin-polarised): 13 s on 4 vCPUs (Intel Xeon)."]}}